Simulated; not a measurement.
{"property": "binding energies and charge levels of a defect pair", "host": "bulk 2H-MoS₂", "formula": "MoS2", "space_group": "P6_3/mmc", "defect": "Se on a site of S next to an interstitial H", "symbol": "Se_S–H_i", "method": "The defects' values and the gaps are calculated by DFT, and not measured. The main ones are the hybrid HSE06's, with r²SCAN's beside them where those were obtained. The program is the DFT code, a plane-wave PAW code, at 420 eV, with one mean-value k-point in each supercell. In every functional the cell is held at the measured lattice, and the host's sites and the distances between them are r²SCAN's. At each charge r²SCAN relaxed many starts in the small cell (sites, bonds made or broken, spins and random moves), and the best of those in the main cell. HSE06 then relaxed the best few at the charges that might be stable, with further starts where a carrier might settle on one atom. Charged cells have Kumagai and Oba's correction (Phys. Rev. B 89, 195205), by our own code, with the static permittivity. Band edges are the perfect crystal's in the same functional, a hybrid's from a coarse mesh plus r²SCAN's change to a fine one, and they aren't shifted to the measured gap. As a check of the size, r²SCAN's lowest structures were relaxed again in the large cell. There is no spin–orbit coupling, dispersion term or vibrational energy. Each run's spin is collinear and fixed. Open shells with no net spin were tried only on dangling bonds in a covalent crystal, or where some moments had turned over by themselves. Holes on separate anions were mostly tried only with parallel spins, so their net spin is undecided.", "known_error": "Against 60 measured levels of pairs, most of them in Si and none a deep one in an oxide, this method's HSE06 missed by 0.09 eV on average and by at most 0.42, so close levels or spins may be in the wrong order, and 14 of the 60 came out metastable or at or beyond a band's edge. Against 18 measured binding energies HSE06 missed by 0.21 eV on average and by at most 0.74, nearly always binding too strongly. Other functionals' values weren't checked against measurements. Levels in wide-gap oxides and nitrides are probably less sure, since they move with the share of exact exchange. The large cell moved about 95% of r²SCAN's levels and bindings by 0.09 eV or less, though it tends to move a layered host's further. Searching 61 defects again, with three times the random moves, found a lower state in HSE06 for 5 of them, by 0.2 to 0.5 eV, and at 7 of 183 stable charges.", "definitions": "The two parts are nearest neighbours of their kinds of site, and an interstitial lies beside its partner or on an atom beside it. A binding energy is the separate parts' energy less the pair's, so it's positive where they attract. At a fixed charge the parts share it in the cheapest way that their counted states allow, which may leave a hole (h⁺) or an electron (e⁻) to the crystal. At a given Fermi level each has its own stable charge, and electrons come and go at that level. A neutral defect is the lowest of its neutral state and its charged ones with their carriers given to the crystal, at the band's edge or self-trapped. Each charge has the lowest sites, shape and spin that were found for it, so a level may join states on unlike sites. Levels are thermodynamic. Stable charges, structures and unlabelled values are HSE06's. A level at or just beyond an edge is of a localised state, and may lie inside the real gap, above all where HSE06's is too narrow. Another functional's values are for the same charges, from its own valence band, and may lie outside its own gap. They're left out where no such state was obtained in it, or its lowest isn't counted. A state isn't counted if a carrier has over 30% of its weight spread on the far half of the atoms, so shallow, hydrogen-like levels are missing, and such a donor or acceptor shows as charged across the gap. Nor is one in which the host breaks down at an extreme charge, by joining its anions with more holes than the parts bring or by further atoms leaving their sites, though most that have a milder charge's shape do count, as do most pairs with v_O at +2. Such states weren't searched in full. A state's energy is its cell's less the perfect cell's, with its electrons exchanged at the valence band's top and no reservoir for its atoms. Its nearest atoms are in Å from its middle. An atom's moment is the spin in its share of the cell, which can be a neighbour's dangling bond's. A small v is a vacancy.", "notes_with_values_in_HSE06_unless_they_name_another_method": [], "band_gap_eV": {"HSE06": 1.44, "r2SCAN": 1.0}, "binding_energies": {"at_fixed_charge": [{"reaction": "Se_S(0) + H_i(+1) → Se_S–H_i(+1)", "binding_eV": {"HSE06": 0.07, "r2SCAN": 0.06, "r2SCAN_in_the_large_cell": 0.06}}, {"reaction": "Se_S(0) + H_i(0) → Se_S–H_i(0)", "binding_eV": {"HSE06": 0.0, "r2SCAN": 0.0, "r2SCAN_in_the_large_cell": 0.0}}, {"reaction": "Se_S(0) + H_i(-1) → Se_S–H_i(-1)", "binding_eV": {"HSE06": 0.03, "r2SCAN": 0.03, "r2SCAN_in_the_large_cell": 0.01}}], "by_fermi_level_in_HSE06": [{"fermi_level": "the valence band's top", "reaction": "Se_S(0) + H_i(+1) → Se_S–H_i(+1)", "binding_eV": {"HSE06": 0.07}}, {"fermi_level": "mid-gap", "reaction": "Se_S(0) + H_i(+1) → Se_S–H_i(+1)", "binding_eV": {"HSE06": 0.07}}, {"fermi_level": "the conduction band's bottom", "reaction": "Se_S(0) + H_i(-1) → Se_S–H_i(-1)", "binding_eV": {"HSE06": 0.03}}], "between_neutral_defects_in_HSE06": {"binding_eV": {"HSE06": 0.0}, "with_their_carriers_in_the_crystal": []}}, "stable_charges_in_HSE06": [1, 0, -1], "charge_transition_levels": [{"transition": "(+1/0)", "above_valence_band_eV": {"HSE06": 1.02, "r2SCAN": 0.72, "r2SCAN_in_the_large_cell": 0.72}, "below_conduction_band_in_HSE06_eV": 0.42}, {"transition": "(0/-1)", "above_valence_band_eV": {"HSE06": 1.16, "r2SCAN": 0.82, "r2SCAN_in_the_large_cell": 0.82}, "below_conduction_band_in_HSE06_eV": 0.28}], "parts_alone": {"Se_S": {"stable_charges_in_HSE06": [0], "charge_transition_levels": []}, "H_i": {"stable_charges_in_HSE06": [1, 0, -1], "charge_transition_levels": [{"transition": "(+1/0)", "above_valence_band_eV": {"HSE06": 0.95, "r2SCAN": 0.66, "r2SCAN_in_the_large_cell": 0.66}, "below_conduction_band_in_HSE06_eV": 0.49}, {"transition": "(0/-1)", "above_valence_band_eV": {"HSE06": 1.19, "r2SCAN": 0.85, "r2SCAN_in_the_large_cell": 0.83}, "below_conduction_band_in_HSE06_eV": 0.25}]}}, "states": [{"method": "HSE06", "charge": 1, "stable_for_fermi_levels_eV": [0.0, 1.02], "net_spin_μB": 0, "structure": "One H lies between the sites, with 1 S at 1.36 Å. One Se lies on a 3-fold site of S, with 3 Mo at 2.52 Å and 7 S at 3.05 to 3.20 Å. Those two atoms are 4.41 Å apart.", "energy_eV": {"HSE06": -4582.923}, "of_which_Kumagai_Oba_correction_eV": 0.189, "nearest_atoms": ["H 0.00 0.00 2.20", "Se 0.00 0.00 -2.20", "S 0.00 0.00 0.84", "Mo -1.65 0.95 -0.55", "Mo 0.00 -1.91 -0.55", "Mo 1.65 0.95 -0.55", "S -1.58 0.91 4.08", "S 1.59 0.91 4.08", "S 0.00 -1.84 4.08", "S -3.20 0.00 -2.09", "S 3.20 0.00 -2.09", "S 1.60 -2.77 -2.09", "S -1.60 -2.77 -2.09", "S 1.60 2.77 -2.09", "S -1.60 2.77 -2.09"], "next_state_found": {"method": "HSE06", "higher_by_eV": {"HSE06": 0.06}, "net_spin_μB": 0, "structure": "One H lies between the sites, with 1 S at 1.36 Å. One Se lies on a 3-fold site of S, with 3 Mo at 2.50 to 2.51 Å and 7 S at 3.17 to 3.22 Å. Those two atoms are 3.41 Å apart."}}, {"method": "HSE06", "charge": 0, "stable_for_fermi_levels_eV": [1.02, 1.16], "net_spin_μB": 1, "structure": "One H lies between the sites, with 1 S at 1.38 Å. One Se lies on a 3-fold site of S, with 3 Mo at 2.50 to 2.51 Å and 7 S at 3.18 to 3.22 Å. Those two atoms are 3.50 Å apart. Its largest moments, in μB, are 0.68 on Mo, 0.11 on H and 0.10 on S.", "energy_eV": {"HSE06": -4581.905}, "of_which_Kumagai_Oba_correction_eV": 0, "nearest_atoms": ["H 0.32 -1.66 0.47", "Se -0.32 1.66 -0.47", "S 1.16 -1.17 -0.52", "Mo 1.28 2.57 -2.16", "Mo -1.93 2.57 -2.16", "Mo -0.34 -0.21 -2.14", "S 1.25 -2.93 2.48", "S -0.34 -3.87 -0.64", "S -1.94 -1.12 -0.63", "S -0.34 -0.18 2.49", "Mo 1.25 -2.95 -2.15", "S -1.92 4.40 -0.63", "S 1.27 4.40 -0.63", "S -0.32 1.64 -3.66", "S -3.51 1.64 -0.64", "S 2.87 1.64 -0.66", "S -1.92 -2.92 2.47", "Mo 2.89 -0.16 -2.24"], "next_state_found": {"method": "HSE06", "higher_by_eV": {"HSE06": 0.04}, "net_spin_μB": 1, "structure": "One H lies between the sites, with 1 S at 1.39 Å. One Se lies on a 3-fold site of S, with 3 Mo at 2.50 to 2.51 Å, 1 H at 2.60 Å and 6 S at 3.13 to 3.21 Å. Those two atoms are 2.60 Å apart. Its largest moments, in μB, are 0.66 on Mo, 0.11 on H and 0.10 on S."}}, {"method": "HSE06", "charge": -1, "stable_for_fermi_levels_eV": [1.16, 1.44], "net_spin_μB": 0, "structure": "One H lies between the sites, with 1 S at 1.41 Å. One Se lies on a 3-fold site of S, with 3 Mo at 2.51 Å, 1 H at 2.99 Å and 7 S at 3.19 to 3.20 Å. Those two atoms are 2.99 Å apart.", "energy_eV": {"HSE06": -4580.749}, "of_which_Kumagai_Oba_correction_eV": 0.055, "nearest_atoms": ["H 1.01 0.58 -0.94", "Se -1.01 -0.58 0.94", "S 1.98 1.15 -1.79", "S 0.55 -1.52 -2.00", "S -1.05 1.24 -2.00", "Mo 0.59 -1.51 2.63", "Mo -1.01 1.27 2.63", "Mo -2.62 -1.51 2.63", "S 0.58 2.18 1.11", "S 2.17 -0.59 1.11", "Mo 2.13 -0.57 -3.50", "Mo 0.57 2.14 -3.50", "S -2.60 2.17 1.10", "S 0.58 -3.34 1.10", "S -4.20 -0.59 1.09", "S -2.60 -3.34 1.10", "S -1.01 -0.59 4.14"], "next_state_found": {"method": "HSE06", "higher_by_eV": {"HSE06": 0.04}, "net_spin_μB": 0, "structure": "One Se lies on a 3-fold site of S, with 3 Mo at 2.50 to 2.52 Å and 5 S at 3.11 to 3.22 Å. One H lies between the sites, with 1 S at 1.41 Å. Those two atoms are 4.46 Å apart."}}], "search": {"charges_tried": [-3, -2, -1, 0, 1, 2, 3], "r2SCAN_relaxations_in_the_small_cell": 348, "r2SCAN_relaxations_in_the_main_cell": 34, "HSE06_relaxations": 16}, "host_crystal": {"lattice": "measured (Physical Review B 65, 0921051, 2002), with the atoms relaxed in r²SCAN", "primitive_cell_Å": ["3.1690 0.0000 0.0000", "-1.5845 2.7444 0.0000", "0.0000 0.0000 12.3240"], "atoms_Å": ["Mo 0.0000 1.8296 3.0810", "Mo 1.5845 0.9148 9.2430", "S 0.0000 1.8296 7.6898", "S 1.5845 0.9148 4.6342", "S 1.5845 0.9148 1.5278", "S 0.0000 1.8296 10.7962"], "static_permittivity_in_r2SCAN_xx_yy_zz": [14.9, 14.9, 6.0], "supercells": {"small": {"atoms": 72, "nearest_image_Å": 11}, "main": {"atoms": 120, "nearest_image_Å": 12.7, "matrix": [[4, 0, 0], [0, -1, -1], [3, 5, 0]], "k_point": [0.23, 0.27, 0.25]}, "large": {"atoms": 240, "nearest_image_Å": 17.6}}}, "run_times": ["search of many r²SCAN relaxations, four at a time, in the small cell, 10 runs (72 to 73 atoms): 1,011 to 2,030 s each on 16 vCPUs (AMD EPYC).", "r²SCAN relaxation, in the main cell, 35 runs: 54 to 374 s each on 8 vCPUs (AMD EPYC).", "HSE06 band edges, in the primitive cell (6 atoms): 14 s on 32 vCPUs (AMD EPYC).", "r²SCAN band edges, in the primitive cell, 2 runs (6 atoms): 10 s each on 32 vCPUs (AMD EPYC).", "HSE06 relaxation, in the main cell, 17 runs: 6 to 20 s each on one H100.", "r²SCAN relaxation, in the large cell: 50 s on 32 vCPUs (AMD EPYC).", "r²SCAN relaxation, in the large cell, 3 runs: 6 to 8 s each on one H100."]}